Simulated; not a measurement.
{"series": "H beside B on the Si site of Si in a stack of Si₄O₅N₂ on Si(001), by its depth at interface 1, Si(001) under Si₄O₅N₂", "what_changes": "its depth, and with it the local bonds and strain, which differ from site to site", "about": "These values are gathered from the members' own records, and the series may have further members that aren't given here. A pair of members is compared in the methods that have both. The methods disagree on it if two put it in opposite orders, each by more than any stated margin, and it's otherwise too close to tell if one is within that margin. Signs are counted likewise. A percentage is null where the mean size is within the margin. Agreement between methods doesn't show that they're right.", "quantities": [{"quantity": "the binding energy against the free atoms or radicals, in eV, with the Fermi level at mid-gap in Si", "methods_and_checks": ["Plane-wave PAW DFT, with waves that fade out about a cutoff of 510 eV and end at 561, the one k-point (¼, ¼, ¼) and 0.01 eV of Gaussian smearing. The meta-GGA r²SCAN and the screened hybrid HSE06 each relaxed all the atoms, at a fixed lattice. The learned potential PET-MAD proposed the forms. Each defect is in its lowest held charge, and a group such as OH is whole unless a note says otherwise. A layer's band edges are calculated apart, in the same functional on a k-mesh, and lined up by the potential at its inner atoms. They are the bulk material's, and lack a thin layer's confinement, though a monolayer's are those of the lone sheet. A crystal's have r²SCAN's shift from spin–orbit coupling, which nothing else has, and a glass's lie in the tails of its bands. Against 10 measured activation energies of H₂'s reaction with dangling bonds and of the H's loss, with zero-point terms, HSE06 was 0.35 eV off on average (16% of their size). That missed our marks, but beat predicting no change between like cases. The others' mean misses were: HISS 0.36 eV (17%), r²SCAN 0.39 eV (18%). At the Si and Ge of a channel, its barriers counted from H₂ in the gas were on average 0.33 eV too low (21%), and its energies to free an H atom 0.48 eV too high (18%). Some of the measured barriers count from H₂ dissolved in the oxide, which could move that first error by 0.1 eV (6%) either way. Those are all in Si, SiGe, SiC or SiO₂, and no other material's, passivant's or step's energy was checked. r²SCAN's anharmonic X–H stretches were on average 2.6% from 12 measured ones, some of them on free surfaces. That failed our check, as it did no better between like cases than predicting no change. Against 10 measured levels of dangling bonds at Si and SiC under SiO₂, HSE06 was 0.58 eV off on average (28% of the gap). That failed our check, as it did no better between like cases than predicting no change. On Si its +1/0 levels were on average 0.31 eV too low (28%), and its 0/−1 levels 0.13 eV too high (12%). On SiC those of a C adatom over a second-layer C, which may not be the measured centre, were 2.01 eV too high (62%). Against 46 measured levels of main-group defects in bulk crystals, placed in the middle of such stacks' channels, HSE06 gave a value for 43, and was 0.13 eV off on average (7% of the gap). That missed our marks, but beat predicting no change between like cases. Against 24 measured levels of transition metals placed likewise, HSE06 was 0.18 eV off on average (13% of the gap). That passed our check. Against 9 measured levels in insulators, which are less surely assigned, HSE06 gave a value for 7, and was 0.54 eV off on average (8% of the insulator's calculated gap), mostly too low. That missed our marks, but beat predicting no change between like cases. Against 36 measured valence offsets at insulators, HSE06 was 0.73 eV off on average (36% of their size), mostly too low. That missed our marks, but beat predicting no change between like cases. HSE06's isotropic hyperfine couplings were a median of 22% from 9 measured ones. That missed our marks, but beat predicting no change between like cases."], "members": [{"member": "at a depth of 1.1 Å (Si110, which was bonded to three Si and one O)", "note": "At mid-gap HSE06 has the charge +1 when bare, and 0 with the passivant. With the passivant: In HSE06 these atoms have left their sites in the clean stack, by up to 1.8 Å: in charge +1, B237. The energies and levels of such a charge include that rearrangement.", "HSE06": 3.22, "HISS": 3.28, "r²SCAN": 3.33}, {"member": "at a depth of 3.5 Å (Si94, which was bonded to four Si)", "note": "At mid-gap HSE06 has the charge −1 when bare, and 0 with the passivant.", "HSE06": 2.06, "HISS": 2.24, "r²SCAN": 2.1}, {"member": "at a depth of 7.7 Å (Si66, which was bonded to four Si)", "note": "At mid-gap HSE06 has the charge −1 when bare, and 0 with the passivant. In HSE06's charge −2 the passivant isn't bonded to B237, as it is in the rest. A level between the two sorts moves the passivant, which may have a barrier.", "HSE06": 1.8, "HISS": 1.96, "r²SCAN": 1.84}], "agreement": {"margin": 0.05, "all methods": {"on_each_member's_sign": {"agree": 3, "disagree": 0}, "on_each_pair's_order": {"agree": 3, "disagree": 0}}, "HISS against HSE06": {"on_each_member's_sign": {"agree": 3, "disagree": 0}, "on_each_pair's_order": {"agree": 3, "disagree": 0}, "mean_difference": 0.133, "mean_absolute_difference_as_percent_of_the_mean_size": 5.6, "mean_absolute_difference_in_changes_between_members_as_percent_of_their_mean_size": 8.5}, "r²SCAN against HSE06": {"on_each_member's_sign": {"agree": 3, "disagree": 0}, "on_each_pair's_order": {"agree": 3, "disagree": 0}, "mean_difference": 0.0633, "mean_absolute_difference_as_percent_of_the_mean_size": 2.7, "mean_absolute_difference_in_changes_between_members_as_percent_of_their_mean_size": 4.9}}}, {"quantity": "the energy that passivation takes up, in eV, with atoms exchanged with their elements and the Fermi level at mid-gap in Si", "methods_and_checks": ["Plane-wave PAW DFT, with waves that fade out about a cutoff of 510 eV and end at 561, the one k-point (¼, ¼, ¼) and 0.01 eV of Gaussian smearing. The meta-GGA r²SCAN and the screened hybrid HSE06 each relaxed all the atoms, at a fixed lattice. The learned potential PET-MAD proposed the forms. Each defect is in its lowest held charge, and a group such as OH is whole unless a note says otherwise. A layer's band edges are calculated apart, in the same functional on a k-mesh, and lined up by the potential at its inner atoms. They are the bulk material's, and lack a thin layer's confinement, though a monolayer's are those of the lone sheet. A crystal's have r²SCAN's shift from spin–orbit coupling, which nothing else has, and a glass's lie in the tails of its bands. Against 10 measured activation energies of H₂'s reaction with dangling bonds and of the H's loss, with zero-point terms, HSE06 was 0.35 eV off on average (16% of their size). That missed our marks, but beat predicting no change between like cases. The others' mean misses were: HISS 0.36 eV (17%), r²SCAN 0.39 eV (18%). At the Si and Ge of a channel, its barriers counted from H₂ in the gas were on average 0.33 eV too low (21%), and its energies to free an H atom 0.48 eV too high (18%). Some of the measured barriers count from H₂ dissolved in the oxide, which could move that first error by 0.1 eV (6%) either way. Those are all in Si, SiGe, SiC or SiO₂, and no other material's, passivant's or step's energy was checked. r²SCAN's anharmonic X–H stretches were on average 2.6% from 12 measured ones, some of them on free surfaces. That failed our check, as it did no better between like cases than predicting no change. Against 10 measured levels of dangling bonds at Si and SiC under SiO₂, HSE06 was 0.58 eV off on average (28% of the gap). That failed our check, as it did no better between like cases than predicting no change. On Si its +1/0 levels were on average 0.31 eV too low (28%), and its 0/−1 levels 0.13 eV too high (12%). On SiC those of a C adatom over a second-layer C, which may not be the measured centre, were 2.01 eV too high (62%). Against 46 measured levels of main-group defects in bulk crystals, placed in the middle of such stacks' channels, HSE06 gave a value for 43, and was 0.13 eV off on average (7% of the gap). That missed our marks, but beat predicting no change between like cases. Against 24 measured levels of transition metals placed likewise, HSE06 was 0.18 eV off on average (13% of the gap). That passed our check. Against 9 measured levels in insulators, which are less surely assigned, HSE06 gave a value for 7, and was 0.54 eV off on average (8% of the insulator's calculated gap), mostly too low. That missed our marks, but beat predicting no change between like cases. Against 36 measured valence offsets at insulators, HSE06 was 0.73 eV off on average (36% of their size), mostly too low. That missed our marks, but beat predicting no change between like cases. HSE06's isotropic hyperfine couplings were a median of 22% from 9 measured ones. That missed our marks, but beat predicting no change between like cases."], "members": [{"member": "at a depth of 1.1 Å (Si110, which was bonded to three Si and one O)", "note": "At mid-gap HSE06 has the charge +1 when bare, and 0 with the passivant. With the passivant: In HSE06 these atoms have left their sites in the clean stack, by up to 1.8 Å: in charge +1, B237. The energies and levels of such a charge include that rearrangement.", "HSE06": -0.96, "HISS": -1.02, "r²SCAN": -1.0}, {"member": "at a depth of 3.5 Å (Si94, which was bonded to four Si)", "note": "At mid-gap HSE06 has the charge −1 when bare, and 0 with the passivant.", "HSE06": 0.21, "HISS": 0.02, "r²SCAN": 0.24}, {"member": "at a depth of 7.7 Å (Si66, which was bonded to four Si)", "note": "At mid-gap HSE06 has the charge −1 when bare, and 0 with the passivant. In HSE06's charge −2 the passivant isn't bonded to B237, as it is in the rest. A level between the two sorts moves the passivant, which may have a barrier.", "HSE06": 0.47, "HISS": 0.31, "r²SCAN": 0.5}], "agreement": {"margin": 0.05, "all methods": {"on_each_member's_sign": {"agree": 2, "disagree": 0, "too_close_to_tell": 1}, "on_each_pair's_order": {"agree": 3, "disagree": 0}}, "HISS against HSE06": {"on_each_member's_sign": {"agree": 2, "disagree": 0, "too_close_to_tell": 1}, "on_each_pair's_order": {"agree": 3, "disagree": 0}, "mean_difference": -0.137, "mean_absolute_difference_as_percent_of_the_mean_size": 25.0, "mean_absolute_difference_in_changes_between_members_as_percent_of_their_mean_size": 9.1}, "r²SCAN against HSE06": {"on_each_member's_sign": {"agree": 3, "disagree": 0}, "on_each_pair's_order": {"agree": 3, "disagree": 0}, "mean_difference": 0.00667, "mean_absolute_difference_as_percent_of_the_mean_size": 6.1, "mean_absolute_difference_in_changes_between_members_as_percent_of_their_mean_size": 4.9}}}, {"quantity": "the level 0/−1 with the passivant, in eV over the valence edge of Si", "methods_and_checks": ["Plane-wave PAW DFT, with waves that fade out about a cutoff of 510 eV and end at 561, the one k-point (¼, ¼, ¼) and 0.01 eV of Gaussian smearing. The meta-GGA r²SCAN and the screened hybrid HSE06 each relaxed all the atoms, at a fixed lattice. The learned potential PET-MAD proposed the forms. Each defect is in its lowest held charge, and a group such as OH is whole unless a note says otherwise. A layer's band edges are calculated apart, in the same functional on a k-mesh, and lined up by the potential at its inner atoms. They are the bulk material's, and lack a thin layer's confinement, though a monolayer's are those of the lone sheet. A crystal's have r²SCAN's shift from spin–orbit coupling, which nothing else has, and a glass's lie in the tails of its bands. Against 10 measured activation energies of H₂'s reaction with dangling bonds and of the H's loss, with zero-point terms, HSE06 was 0.35 eV off on average (16% of their size). That missed our marks, but beat predicting no change between like cases. The others' mean misses were: HISS 0.36 eV (17%), r²SCAN 0.39 eV (18%). At the Si and Ge of a channel, its barriers counted from H₂ in the gas were on average 0.33 eV too low (21%), and its energies to free an H atom 0.48 eV too high (18%). Some of the measured barriers count from H₂ dissolved in the oxide, which could move that first error by 0.1 eV (6%) either way. Those are all in Si, SiGe, SiC or SiO₂, and no other material's, passivant's or step's energy was checked. r²SCAN's anharmonic X–H stretches were on average 2.6% from 12 measured ones, some of them on free surfaces. That failed our check, as it did no better between like cases than predicting no change. Against 10 measured levels of dangling bonds at Si and SiC under SiO₂, HSE06 was 0.58 eV off on average (28% of the gap). That failed our check, as it did no better between like cases than predicting no change. On Si its +1/0 levels were on average 0.31 eV too low (28%), and its 0/−1 levels 0.13 eV too high (12%). On SiC those of a C adatom over a second-layer C, which may not be the measured centre, were 2.01 eV too high (62%). Against 46 measured levels of main-group defects in bulk crystals, placed in the middle of such stacks' channels, HSE06 gave a value for 43, and was 0.13 eV off on average (7% of the gap). That missed our marks, but beat predicting no change between like cases. Against 24 measured levels of transition metals placed likewise, HSE06 was 0.18 eV off on average (13% of the gap). That passed our check. Against 9 measured levels in insulators, which are less surely assigned, HSE06 gave a value for 7, and was 0.54 eV off on average (8% of the insulator's calculated gap), mostly too low. That missed our marks, but beat predicting no change between like cases. Against 36 measured valence offsets at insulators, HSE06 was 0.73 eV off on average (36% of their size), mostly too low. That missed our marks, but beat predicting no change between like cases. HSE06's isotropic hyperfine couplings were a median of 22% from 9 measured ones. That missed our marks, but beat predicting no change between like cases."], "members": [{"member": "at a depth of 3.5 Å (Si94, which was bonded to four Si)", "HSE06": 1.41, "HISS": 1.72, "TASK": 1.21, "r²SCAN": 1.07}, {"member": "at a depth of 7.7 Å (Si66, which was bonded to four Si)", "note": "In HSE06's charge −2 the passivant isn't bonded to B237, as it is in the rest. A level between the two sorts moves the passivant, which may have a barrier.", "HSE06": 1.35, "HISS": 1.65, "TASK": 1.19, "r²SCAN": 1.02}], "agreement": {"margin": 0.05, "HISS against HSE06": {"on_each_member's_sign": {"agree": 2, "disagree": 0}, "on_each_pair's_order": {"agree": 1, "disagree": 0}, "mean_difference": 0.305, "mean_absolute_difference_as_percent_of_the_mean_size": 22.1, "mean_absolute_difference_in_changes_between_members_as_percent_of_their_mean_size": 16.7}, "TASK against HSE06": {"on_each_member's_sign": {"agree": 2, "disagree": 0}, "on_each_pair's_order": {"agree": 0, "disagree": 0, "too_close_to_tell": 1}, "mean_difference": -0.18, "mean_absolute_difference_as_percent_of_the_mean_size": 13.0, "mean_absolute_difference_in_changes_between_members_as_percent_of_their_mean_size": 66.7}, "r²SCAN against HSE06": {"on_each_member's_sign": {"agree": 2, "disagree": 0}, "on_each_pair's_order": {"agree": 0, "disagree": 0, "too_close_to_tell": 1}, "mean_difference": -0.335, "mean_absolute_difference_as_percent_of_the_mean_size": 24.3, "mean_absolute_difference_in_changes_between_members_as_percent_of_their_mean_size": 16.7}}}]}